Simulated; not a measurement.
{"formula": "AgZn4Ga3", "space_group": "C2/m", "property": "electric field gradients and quadrupole couplings", "method": {"name": "r²SCAN", "program": "dft", "known_error": "In our tests on 74 crystals, 83 quadrupole couplings of various elements lay typically 10% from the measured ones, and within 25% four times in five, though small ones can be far off."}, "notes": ["The gradients are for atoms at rest. Vzz is the tensor's principal value of largest size. A coupling is the size of eQVzz/h, for the isotope's tabulated quadrupole moment Q (Stone, IAEA, INDC(NDS)-0833, 2021). A site's number counts its element's sites in the structure's order."], "caution": "Some of these results are doubtful; see the notes after them.", "structure": {"cell": {"a": 16.045, "b": 3.937, "c": 4.08, "beta": 92.87}, "sites": [["Ag", "2a", 0, 0, 0], ["Zn", "4i", 0.1284, 0, 0.6255], ["Zn", "4i", 0.2538, 0, 0.273], ["Ga", "2d", 0, 0.5, 0.5], ["Ga", "4i", 0.3702, 0, 0.8743]], "relaxed_in": "r²SCAN", "starting_structure": "a calculated one from the Alexandria database"}, "values": {"sites": {"Ag": {"Vzz_1e21_V_per_m2": -6.0, "asymmetry": 0.52}, "Zn1": {"Vzz_1e21_V_per_m2": -5.03, "asymmetry": 0.72, "isotope": "67Zn", "quadrupole_coupling_size_MHz": 14.8, "highest_NQR_line_MHz": 4.11}, "Zn2": {"Vzz_1e21_V_per_m2": -4.38, "asymmetry": 0.64, "isotope": "67Zn", "quadrupole_coupling_size_MHz": 12.9, "highest_NQR_line_MHz": 3.63}, "Ga1": {"Vzz_1e21_V_per_m2": -4.08, "asymmetry": 0.75, "Vzz_axis": "towards a neighbouring Ga", "isotope": "69Ga", "quadrupole_coupling_size_MHz": 16.9, "highest_NQR_line_MHz": 9.2}, "Ga2": {"Vzz_1e21_V_per_m2": -5.86, "asymmetry": 0.59, "Vzz_axis": "along its bonds to Ga and Zn", "isotope": "69Ga", "quadrupole_coupling_size_MHz": 24.2, "highest_NQR_line_MHz": 12.8}}}, "ground_state": {"method": "r²SCAN", "program": "dft", "energy_above_hull_meV_per_atom": 98, "magnetic_order": "none"}, "notes_on_the_results": {"notes": ["By Löwdin's projections, Ga1's p orbital along the axis of Vzz holds 0.80 electrons, and the two across it 0.84 each on average; Ga2's p orbital along the axis of Vzz holds 1.02 electrons, and the two across it 0.94 each on average. These counts move charge from anions to cations, so they compare only between sites with like neighbours, and to about 0.03 electron. In our tests an imbalance of under 0.2 electron followed the gradient poorly.", "At Ag, Zn1 and Zn2, a coarser mesh of k-points may change the gradient by up to a quarter, or by 0.04 × 10²¹ V/m² where it is small."]}, "run_times": {"this_property": ["r²SCAN single point with electric field gradients, 2 runs (8 atoms): 26 s (1,600 k-points) and 40 s (3,072 k-points) on 16 vCPUs (AMD EPYC).", "r²SCAN single point (8 atoms, 800 k-points): 16 s on 16 vCPUs (AMD EPYC).", "Together these used 22 vCPU-minutes."]}}